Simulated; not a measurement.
{"formula": "Hf3Cu2Zn3", "space_group": "P-62m", "property": "Bader charges", "method": {"name": "r²SCAN, with Bader's analysis of the density", "program": "our DFT code", "known_error": "In our tests on over 100 crystals, our DFT code's and VASP's mean charges of an element differed by 0.01 e in the median, and by about 0.3 e at most, in perchlorates, where our DFT code's match a calculation with all the electrons."}, "notes": ["A Bader charge is not an oxidation state: in a salt it's usually smaller, and in an alloy it also counts how the atoms share the space.", "Our own script averages the atoms' charges, and gives any maximum of the density on a bond between two like atoms of a non-metal or metalloid to those atoms.", "Electrons between the atoms, as in an electride, count as an atom's unless the density has a maximum there.", "The values leave out spin–orbit coupling."], "structure": {"cell": {"a": 6.57, "c": 3.567}, "sites": [["Hf", "3f", 0.3999, 0, 0], ["Cu", "2d", "1/3", "2/3", 0.5], ["Zn", "3g", 0.7651, 0, 0.5]], "relaxed_in": "r²SCAN", "starting_structure": "a calculated one from the Alexandria database"}, "values": {"mean_charges_e": {"Hf": 1.5, "Cu": -1.27, "Zn": -0.65}, "mean_basin_volumes_Å3": {"Hf": 15.1, "Cu": 16.9, "Zn": 18.1}}, "ground_state": {"method": "r²SCAN", "program": "our DFT code", "energy_above_hull_meV_per_atom": 89, "magnetic_order": "none"}, "run_times": {"this_property": ["Our DFT code, r²SCAN single point with Bader charges (8 atoms, 896 k-points): 51 s on 4 vCPUs (AMD EPYC)."]}}